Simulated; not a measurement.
{"formula": "BiMgCoO5", "space_group": "P2_1/c", "property": "electric field gradients and quadrupole couplings", "method": {"name": "r²SCAN+U (U = 2.3 eV on Co)", "program": "dft", "known_error": "In our tests on 74 crystals, none a known magnet or with a U, 83 quadrupole couplings lay typically 10% from the measured ones, but small ones can be far off, and in four salts with nearly degenerate d orbitals Fe's Mössbauer splittings were mostly 1.6 to 3 times too large."}, "notes": ["The gradients are for atoms at rest. Vzz is the tensor's principal value of largest size. A coupling is the size of eQVzz/h, for the isotope's tabulated quadrupole moment Q (Stone, IAEA, INDC(NDS)-0833, 2021, and for Bi arXiv:2503.19488). A site's number counts its element's sites in the structure's order. The gradients are calculated with harder PAW data than usual, which can change the gradients at elements other than Bi by about a tenth.", "Spin–orbit coupling is left out, which can move the gradients at and beside Bi. In our tests it moved some heavy elements' by next to nothing, and Bi's in Bi₂Se₃ by over half.", "The gradients are those of the magnetic state, whose order, uneven filling of the orbitals or slight distortion can give a site a gradient or an asymmetry that the structure's symmetry forbids. Where it makes a site's atoms differ, the largest is given. An NQR line leaves out the hyperfine field of that order, which would split it.", "The remaining notes are on the crystal's structure and ground state.", "In our tests on oxides, the gap in r²SCAN with a U missed measured ones by 0.5 eV on average, and was about as often too wide as too narrow.", "r²SCAN+U can choose the wrong magnetic order, or give one to a crystal that really has none."], "caution": "Some of these results are doubtful; see the notes after them.", "values": {"sites": {"Bi": {"Vzz_1e21_V_per_m2": -21.0, "asymmetry": 0.51, "Vzz_axis": "at 37° to its shortest bond (to O)", "isotope": "209Bi", "quadrupole_coupling_size_MHz": 214, "highest_NQR_line_MHz": 34.9}, "Mg": {"Vzz_1e21_V_per_m2": 0.93, "asymmetry": 0.9, "isotope": "25Mg", "quadrupole_coupling_size_MHz": 4.45, "highest_NQR_line_MHz": 1.2}, "Co": {"Vzz_1e21_V_per_m2": 15.9, "asymmetry": 0.36, "isotope": "59Co", "quadrupole_coupling_size_MHz": 161, "highest_NQR_line_MHz": 34.1}, "O1": {"Vzz_1e21_V_per_m2": 11.0, "asymmetry": 0.38, "isotope": "17O", "quadrupole_coupling_size_MHz": 6.82, "highest_NQR_line_MHz": 1.99}, "O2": {"Vzz_1e21_V_per_m2": 7.33, "asymmetry": 0.44, "isotope": "17O", "quadrupole_coupling_size_MHz": 4.53, "highest_NQR_line_MHz": 1.31}, "O3": {"Vzz_1e21_V_per_m2": -8.22, "asymmetry": 0.71, "isotope": "17O", "quadrupole_coupling_size_MHz": 5.09, "highest_NQR_line_MHz": 1.41}, "O4": {"Vzz_1e21_V_per_m2": 8.88, "asymmetry": 0.62, "isotope": "17O", "quadrupole_coupling_size_MHz": 5.5, "highest_NQR_line_MHz": 1.55}, "O5": {"Vzz_1e21_V_per_m2": 8.43, "asymmetry": 0.47, "isotope": "17O", "quadrupole_coupling_size_MHz": 5.22, "highest_NQR_line_MHz": 1.5}}}, "structure": {"cell": {"a": 5.273, "b": 10.361, "c": 8.253, "beta": 110.11}, "sites": [["Bi", "4e", 0.0328, 0.1061, 0.1564], ["Mg", "4e", 0.463, 0.0894, 0.8323], ["Co", "4e", 0.137, 0.6162, 0.948], ["O", "4e", 0.1844, 0.2084, 0.6865], ["O", "4e", 0.1574, 0.5534, 0.1629], ["O", "4e", 0.2428, 0.042, 0.9908], ["O", "4e", 0.3025, 0.5338, 0.8118], ["O", "4e", 0.2925, 0.718, 0.5022]], "relaxed_in": "r²SCAN+U (U = 2.3 eV on Co)", "starting_structure": "a calculated one from the Materials Project"}, "ground_state": {"method": "r²SCAN+U", "program": "dft", "energy_above_hull_meV_per_atom": 121, "magnetic_order": "antiferromagnetic", "kind_of_order_is_decided_in_this_method": false}, "notes_on_the_results": {"notes": ["By Löwdin's projections, Bi's p orbital along the axis of Vzz holds 0.57 electrons, and the two across it 0.56 each on average. These counts move charge from anions to cations, so they compare only between sites with like neighbours, and to about 0.03 electron. In our tests an imbalance of under 0.2 electron followed the gradient poorly.", "Where the asymmetry is near 1, Vzz's sign and axis say little.", "The remaining notes are on the crystal's structure and ground state.", "The electrons with a U may settle in several states, and this is the lowest that a search found in this cell."]}, "run_times": {"this_property": ["r²SCAN+U single point with electric field gradients (32 atoms, 108 k-points, spin-polarised, 800 eV cutoff): 6.8 min on 16 vCPUs (Intel Xeon).", "r²SCAN+U single point (32 atoms, 108 k-points, spin-polarised): 94 s on 16 vCPUs (AMD EPYC).", "Together these used 2.2 vCPU-hours."]}}